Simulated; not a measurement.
{"formula": "Tl2InSnBr5", "space_group": "Cmc2_1", "property": "Mössbauer parameters", "of": {"nucleus": "119Sn"}, "method": {"name": "r²SCAN+rVV10", "program": "dft", "known_error": "In our tests its isomer shifts missed 27 measured ones by 0.12 mm/s on average, and its splittings were typically a quarter off, and too large for tin(II)."}, "notes": ["The parameters are for atoms at rest. Velocities are for the γ ray of 23.87 keV. The splitting has the sign of eQVzz, for the excited level's tabulated quadrupole moment Q of −132 mb (Stone, IAEA, INDC(NDS)-0833, 2021).", "The isomer shift is against CaSnO₃ or SnO₂, from the density at the nucleus by a straight line that is fitted to the measured shifts of 27 sites. How well it ranks similar crystals hasn't been tested.", "Spin–orbit coupling is left out, which can move the gradients at and beside Tl, In and Sn. In our tests it moved some heavy elements' by next to nothing, and Bi's in Bi₂Se₃ by over half.", "The remaining notes are on the crystal's structure and ground state.", "Without spin–orbit coupling, the gap in r²SCAN+rVV10 of a halide of Tl or Pb is typically about 10% too narrow.", "With spin–orbit coupling a gap in r²SCAN+rVV10 is usually too narrow, so it needn't be nearer the real one than the gap without."], "caution": "The crystal's structure or ground state is in some doubt; see the notes after the results.", "structure": {"cell": {"a": 4.231, "b": 19.301, "c": 15.565}, "sites": [["Tl", "4a", 0, 0.0735, 0], ["Tl", "4a", 0, 0.1341, 0.3465], ["In", "4a", 0, 0.4478, 0.1984], ["Sn", "4a", 0, 0.2417, 0.5964], ["Br", "4a", 0, 0.095, 0.5576], ["Br", "4a", 0, 0.247, -0.0434], ["Br", "4a", 0, 0.2826, 0.2263], ["Br", "4a", 0, 0.3903, 0.6627], ["Br", "4a", 0, 0.4931, 0.885]], "relaxed_in": "r²SCAN+rVV10", "starting_structure": "a calculated one from the Alexandria database"}, "values": {"sites": {"Sn": {"isomer_shift_mm_per_s": 4.19, "quadrupole_splitting_mm_per_s": 0.18, "Vzz_1e21_V_per_m2": -2.15, "asymmetry": 0.25, "Vzz_axis": "towards a neighbouring Br"}}}, "ground_state": {"method": "r²SCAN+rVV10", "program": "dft", "energy_above_hull_meV_per_atom": 90, "magnetic_order": "none"}, "notes_on_the_results": {"notes": ["By Löwdin's projections, Sn's valence shell holds 1.96 s and 1.45 p electrons, of which the p orbital along the axis of Vzz holds 0.49 electrons, and the two across it 0.48 each on average. These counts move charge from anions to cations, so they compare only between sites with like neighbours, and to about 0.03 electron. In our tests an imbalance of under 0.2 electron followed the gradient poorly. In a few test crystals an s electron was worth about +3.6 mm/s of shift, and a p electron −0.4.", "The remaining notes are on the crystal's structure and ground state.", "The crystal's relaxation moved far from the starting structure."]}, "run_times": {"this_property": ["r²SCAN+rVV10 single point with electric field gradients (18 atoms, 80 k-points): 24 s on 16 vCPUs (Intel Xeon).", "r²SCAN+rVV10 single point (18 atoms, 80 k-points): 39 s on 16 vCPUs (Intel Xeon).", "Together these used 17 vCPU-minutes."]}}